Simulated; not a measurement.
{"material": "P4₂/mnm IrO₂(101) on P4/mmm CoPt(101)", "family": "joints between two conductors", "design": {"substrate": "CoPt", "film": "IrO2", "fit": 1}, "method": "One abrupt interface between two stoichiometric slabs in vacuum, at 0 K, with the film strained to the substrate. Indices are on the axes of each space group's standard setting. Each crystal was relaxed beforehand in r²SCAN+rVV10 in VASP. The learned potential PET-MAD ranked its faces and endings, and with D3 chose the arrangement, and but for magnetic metals and some other magnets set the film's thinning and inner displacements and each slab's far face, which DFT holds as they are. r²SCAN+rVV10 in our DFT code (PAW, 480 eV, dipole correction) relaxed up to 6 Å on each side of the interface, and the same atoms of each slab alone, for up to three pairs of endings. The values are those of the pair with the highest work of separation less the cost of its two cuts, which is the potential's less what the bare slabs gain in DFT.", "check_against_measurements": {"summary": "The works were compared with published values for 30 pairs. The 6 pairs of solid elements, whose values rest on estimated surface energies, were 0.27 J/m² off (root mean square), but the 24 of a metal on a carbide, nitride or boride, mostly measured as liquid drops and then raised by 28% (the median by which the solid metals' calculated surface energies exceed their liquids' measured surface tensions), were 1.3 J/m² too high on average, and their differences hardly beat predicting none (1.15 against 1.26 J/m²). The work functions of 41 faces, nearly all of elements, were 0.31 eV off, and 0.11 eV too low on average. Works between other compounds, and the distance, are unchecked. About a fifth of the library was added after this comparison: most of its magnets, ordered alloys and semimetals, every crystal of over 24 atoms, and those with Pr, Nd or a noble gas.", "properties": {"work of separation": {"bar": "missed, with an error in a change of 1.18 J/m², against a bar of 0.45 and 1.44 for predicting no change", "least_change_taken_as_resolved": "1.45 J/m²"}, "contact potential": {"bar": "missed, with an error in a change of 0.41 eV, against a bar of 0.30 and 0.82 for predicting no change", "least_change_taken_as_resolved": "0.45 eV"}}}, "warnings": ["Nothing tests how far the two crystals would react in time, or whether this interface could be grown. Other faces, endings or oxygen contents can give very different values."], "substrate": {"formula": "CoPt", "space_group": "P4/mmm", "lattice_lengths_A": [2.672, 2.672, 3.711], "face": "(101)", "cells_in_the_ending": 1, "outer_planes_before_relaxing": "CoPt, CoPt at 2.2 Å", "on_the_relaxed_bare_face": "each element's outermost atom lies at a depth of 0.0 Å for Pt and 0.1 Å for Co", "bare_work_function_eV": 5.12}, "film": {"formula": "IrO2", "space_group": "P4_2/mnm", "lattice_lengths_A": [4.47, 4.47, 3.159], "face": "(101)", "cells_in_the_ending": 1, "outer_planes_before_relaxing": "O₂, Ir₂ at 0.8 Å, O₂ at 1.6 Å, O₂ at 2.6 Å", "on_the_relaxed_bare_face": "each element's outermost atom lies at a depth of 0.0 Å for O and 0.8 Å for Ir", "note": "The lattice lengths are the unstrained crystal's, and the bare levels the strained film's.", "bare_work_function_eV": 5.34}, "fit": "1 cell of IrO₂(101) on 2 of CoPt(101), with [010] along [10-1], in 24.4 Å² and 54 atoms; the film is strained by +2.3% and −2.4% in the plane and +0.0% along its normal", "values": {"work_of_separation_J_per_m2": 3.13, "shortest_distance_across_A": 1.84, "contact_potential_eV": 0.22}, "standard_errors": {}, "definitions": {"work_of_separation_J_per_m2": "The energy to part the interface into two relaxed slabs, with the film still strained.", "shortest_distance_across_A": "The shortest distance between an atom of the substrate and one of the film.", "contact_potential_eV": "The film's work function less the substrate's, on the bare faces that join."}, "search": ["the learned potential PET-MAD, with D3's dispersion, relaxed 32 placings, and has a work of separation of 3.48 J/m² for this one", "CoPt ends, before relaxing and in one cell of its face, in CoPt, CoPt at 2.2 Å", "IrO₂ ends, before relaxing and in one cell of its face, in O₂, Ir₂ at 0.8 Å, O₂ at 1.6 Å, O₂ at 2.6 Å", "CoPt's (101) is (111) on the fcc-like axes that are often used for it", "the potential has no spin, and was given Ni in place of Co", "in the search, ferromagnetic CoPt kept its bulk's structure throughout"], "other_endings": [], "bonding": "shortest distance across 1.84 Å (O–Co, the film's atom first); contacts within 1.17 times their covalent radii and 0.7 Å of both atoms' shortest: O–Co 8.2 per nm² at 1.84–1.85 Å, Ir–Pt 8.2 per nm² at 2.67–2.68 Å", "structure": {"cell_A": [[0.0, 4.573, 0.0], [-5.344, 0.0, 0.0], [0.0, 0.0, 38.4]], "symbols": "Co Pt Co Pt Co Pt Co Pt Co Pt Co Pt Co Pt Co Pt Co Pt Co Pt Co Pt Co Pt O O Ir Ir O O O O Ir Ir O O O O Ir Ir O O O O Ir Ir O O O O Ir Ir O O", "substrate_atoms": 24, "positions_from_the_learned_potential_A": [[-2.67, 1.34, 6.99], [-1.34, 3.63, 6.99], [-2.67, 2.9, 9.16], [-1.34, 0.62, 9.16], [-2.67, 4.46, 11.33], [-1.34, 2.18, 11.33], [-2.67, 1.45, 13.5], [-1.34, 3.74, 13.5], [-2.67, 3.01, 15.66], [-1.34, 0.73, 15.66], [-2.67, 0.0, 17.83], [-1.34, 2.29, 17.83], [0.0, 1.34, 6.99], [-4.01, 3.63, 6.99], [0.0, 2.9, 9.16], [-4.01, 0.62, 9.16], [0.0, 4.46, 11.33], [-4.01, 2.18, 11.33], [0.0, 1.45, 13.5], [-4.01, 3.74, 13.5], [0.0, 3.01, 15.66], [-4.01, 0.73, 15.66], [0.0, 0.0, 17.83], [-4.01, 2.29, 17.83], [-3.01, 2.56, 31.41], [-0.34, 1.97, 31.41], [-1.89, 1.23, 30.62], [-4.56, 3.29, 30.62], [-0.87, 4.26, 29.88], [-3.54, 0.25, 29.88], [-4.83, 2.58, 28.82], [-2.16, 1.93, 28.82], [-3.8, 1.1, 28.08], [-1.12, 3.42, 28.08], [-2.74, 4.25, 27.28], [-0.07, 0.27, 27.28], [-1.36, 2.52, 26.29], [-4.04, 1.99, 26.29], [-0.28, 1.12, 25.49], [-2.95, 3.4, 25.49], [-4.56, 4.26, 24.7], [-1.89, 0.26, 24.7], [-3.17, 2.55, 23.69], [-0.49, 1.97, 23.7], [-2.11, 1.12, 22.91], [-4.78, 3.4, 22.91], [-1.05, 4.24, 22.17], [-3.72, 0.28, 22.16], [-5.01, 2.54, 21.09], [-2.33, 1.97, 21.09], [-3.93, 1.12, 20.3], [-1.26, 3.38, 20.29], [-2.83, 4.28, 19.59], [-0.15, 0.22, 19.6]], "relaxed_positions_A": [[-2.67, 1.34, 6.99], [-1.34, 3.63, 6.99], [-2.67, 2.9, 9.16], [-1.34, 0.62, 9.16], [-2.67, 4.46, 11.33], [-1.34, 2.18, 11.33], [-2.68, 1.4, 13.47], [-1.34, 3.7, 13.5], [-2.66, 2.99, 15.7], [-1.34, 0.72, 15.63], [-2.67, -0.07, 17.75], [-1.32, 2.27, 17.89], [0.0, 1.34, 6.99], [-4.01, 3.63, 6.99], [0.0, 2.9, 9.16], [-4.01, 0.62, 9.16], [0.0, 4.46, 11.33], [-4.01, 2.18, 11.33], [0.0, 1.41, 13.47], [-4.01, 3.7, 13.51], [-0.02, 2.99, 15.69], [-4.01, 0.71, 15.64], [0.02, -0.05, 17.75], [-4.0, 2.25, 17.87], [-3.02, 2.56, 31.41], [-0.35, 1.97, 31.41], [-1.89, 1.23, 30.62], [-4.56, 3.29, 30.62], [-0.88, 4.26, 29.87], [-3.55, 0.26, 29.87], [-4.84, 2.58, 28.81], [-2.16, 1.94, 28.81], [-3.8, 1.1, 28.08], [-1.13, 3.42, 28.08], [-2.75, 4.25, 27.28], [-0.08, 0.27, 27.28], [-1.37, 2.53, 26.29], [-4.05, 1.99, 26.28], [-0.29, 1.12, 25.48], [-2.96, 3.41, 25.48], [-4.57, 4.26, 24.7], [-1.89, 0.27, 24.7], [-3.17, 2.56, 23.7], [-0.5, 1.97, 23.7], [-2.11, 1.12, 22.91], [-4.78, 3.41, 22.91], [-1.06, 4.24, 22.17], [-3.73, 0.28, 22.17], [-5.0, 2.56, 21.11], [-2.33, 1.98, 21.11], [-3.93, 1.14, 20.31], [-1.26, 3.4, 20.31], [-2.82, 4.31, 19.57], [-0.14, 0.22, 19.57]], "largest_force_eV_per_A": 0.079}, "run_times": ["structure search with the learned potential PET-MAD and D3 (54 atoms): 172 s on 16 vCPUs (AMD EPYC).", "r²SCAN+rVV10 relaxation of a slab in our DFT code, 2 runs (30 to 54 atoms): 50 to 1,136 s each on 16 vCPUs (AMD EPYC).", "r²SCAN+rVV10 single point of a slab in our DFT code, 3 runs (24 to 54 atoms): 33 to 447 s each on 16 vCPUs (AMD EPYC).", "r²SCAN+rVV10 relaxation of a slab in our DFT code (24 atoms): 109 s on 16 vCPUs (AMD EPYC)."]}